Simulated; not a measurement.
{"formula": "ZrTe3O8", "space_group": "Ia-3", "property": "the electronic and static permittivities, Born charges and optical vibrations at Γ", "method": {"name": "the dielectric response, starting from the crystal as relaxed in BLYP", "program": "our DFT code", "run_in": "BLYP", "as_run": ["Our DFT code calculated the response to a field and the vibrations at Γ by perturbation theory in BLYP, for the relaxed crystal."], "by_quantity": ["birefringence: BLYP, of the electrons alone, at long wavelengths; in size", "refractive index: BLYP, of the electrons alone, at long wavelengths"], "in_general": "Perturbation theory gives the electronic permittivity and, except in most magnets, the Born charges. Where it can't take the ground state's functional, another stands in. Harmonic vibrations give the ions' part. Against measurements, r²SCAN's electronic permittivity was typically 5% off (HSE06's 2%), at worst 31% high or 66% low, and the top frequency 3%. Across 120 crystals, r²SCAN's static permittivity was typically 4% off below 20, and 21% above. Our DFT code gives the electrons' response and force constants. A repeat uses VASP. Our own scripts take slopes where runs give only forces or Berry phases, impose symmetry and sum rules, find the modes, and apply Gonze and Lee's formulas."}, "notes": ["Our DFT code calculated the response to a field and the vibrations at Γ by perturbation theory in BLYP, for the relaxed crystal."], "caution": "Some of these results are doubtful; see the notes after them.", "structure": {"cell": {"a": 11.859}, "sites": [["Zr", "8a", 0, 0, 0], ["Te", "24d", 0.1901, 0, 0.25], ["O", "16c", 0.1651, 0.1651, 0.1651], ["O", "48e", 0.061, 0.1422, 0.5886]], "relaxed_in": "BLYP", "starting_structure": "a measured one from the Crystallography Open Database"}, "values": {"electronic_permittivity": 4.42, "static_permittivity": null, "refractive_index": 2.101, "birefringence": 0, "lowest_optical_vibration_at_Γ_in_cm⁻¹": -105, "highest_vibration_at_Γ_without_the_longitudinal_shift_in_cm⁻¹": 814, "highest_vibration_at_Γ_with_the_longitudinal_shift_in_cm⁻¹": 814}, "notes_on_the_results": {"notes": ["Electronic permittivity ε∞, with the ions held: 4.42. Well below the gap and above the vibrations, the mean gives a refractive index of 2.101.", "Born charges in e, as means over directions: Zr +6.21 (principal values +5.78, +5.78 and +7.06), Te +4.10 (principal values +2.34, +3.28 and +6.67), O1 −2.59 (principal values −3.44, −3.44 and −0.91), O2 −2.22 (principal values −4.18, −1.61 and −0.86).", "The static permittivity is too unsure to count as a result. A vibration at Γ is imaginary, at 105i cm⁻¹, so in BLYP the crystal would distort, unless zero-point motion or heat holds it. The ions' response holds only at a minimum. Moving the atoms along the vibration at 105i cm⁻¹ would lower the space group to Iba2 or R3, or further, depending on how its components are combined. From the electrons and the real vibrations alone, the static permittivity would be 17.9.", "Optical vibrations at Γ, without the longitudinal shift, run from 105i to 814 cm⁻¹, and number 141. Other imaginary ones lie at 97i cm⁻¹. The lowest one's kinetic energy is 79% Te and 19% O, and the highest one's 94% O. With the field that a long polar wave brings, the polar vibrations reach 751 cm⁻¹ at most, so the highest frequency is still the 814 of one that isn't polar.", "By site, the lowest vibration's kinetic energy is 79% Te and 14% O1."], "on_the_method": {"caveats": ["The static permittivity is too unsure to count as a result. A vibration at Γ is imaginary, at 105i cm⁻¹, so in BLYP the crystal would distort, unless zero-point motion or heat holds it.", "Other imaginary ones lie at 97i cm⁻¹."]}}, "run_times": {"this_calculation": ["Our DFT code, BLYP DFPT Γ-point phonons, permittivity and Born charges with their ground state (48 atoms, 3×3×3 k-mesh, 3×3×3 k-mesh for the density and further k-points of its own for the field's response): 4.7 min on 16 vCPUs (Intel Xeon)."]}}